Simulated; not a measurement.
{"material": "amorphous Si₆₅N₃₅ at 2.564 g/cm³", "family": "covalent amorphous films", "design": {"base": "Si", "second": "N", "second_percent": 35, "third": null, "third_percent": 0, "fourth": null, "fourth_percent": 0, "packing": 96}, "nominal_atomic_percent": {"N": 35.0, "Si": 65.0}, "method": "One cell of this glass, which learned potentials quenched from the melt and DFT then relaxed. One cell's values scatter about the glass's. Springs hindered gas molecules from forming while it was hot, and where there is Si they also hinder any O from bonding to C or H. The density is an input. So fast a quench leaves far more dangling bonds than a real film has, and the composition may really crystallise or unmix. VASP then calculated the cells in r²SCAN+rVV10 at one k-point, without spin. A cell counts as relaxed if no force is over 0.15 eV/Å. A learned potential proposes how the ions follow a strain or a field, and directions in which it slides are pinned. That can leave one cell's modulus a fifth too high. The moduli are Voigt's averages, an upper bound. Neighbours are counted within 0.4 Å of the sum of their covalent radii but not across four-membered rings, and their means are over the atoms other than hydrogen. The mean bond length averages each kind of bond's median, and leaves out bonds to hydrogen. The formation energy is from the elements' crystals and molecules, whose runs had their own cutoff and k-meshes, with no correction. The electrons' responses are plain r²SCAN's. The spectrum is of independent electrons on a finer mesh, with the empty bands raised by HSE06's shift. The index is at 633 nm, from ε∞ in a finite field, with that spectrum's dispersion. A defect's absorption can pull a cell's index below √ε∞.", "check_against_measurements": {"summary": "Against measurements on deposited films, at their measured densities, this method's mean error, and its root-mean-square error in a change, were: Young's modulus 15% high and 31% (9 cases, and 4 with no value); index 31% high and 76% (10 cases, and 7 with no value); dielectric constant κ 4% low and 23% (13 cases, and 1 with no value). Over amorphous materials of all sorts, they were 1% high and 2% for 50 bond lengths, and 1% high and 13% for 53 coordination numbers. The index did no better than predicting no change. No formation energy or thermal conductivity was compared.", "properties": {"Young's modulus": {"bar": "missed, with an error in a change of 31%, against a bar of 22% and 143% for predicting no change", "least_change_taken_as_resolved": "37%"}, "dielectric constant κ": {"bar": "missed, with an error in a change of 23%, against a bar of 15% and 40% for predicting no change", "least_change_taken_as_resolved": "27%"}, "mean bond length": {"bar": "missed, with an error in a change of 2.7% among films, against a bar of 2% and 22% for predicting no change", "least_change_taken_as_resolved": "4%"}, "mean coordination number": {"bar": "missed, with an error in a change of 13% (15% among films), against a bar of 10% and 69% for predicting no change", "least_change_taken_as_resolved": "17%"}}, "failed": {"refractive index": "an error in a change of 76%, against a bar of 3.5% and 18% for predicting no change"}}, "atoms_in_the_cell": {"N": 36, "Si": 66}, "density_g_per_cm3": 2.564, "youngs_modulus_gpa": 154.467, "mean_coordination": 3.627, "mean_bond_length_angstrom": 2.013, "formation_energy_ev_per_atom": -0.479, "pressure_gpa": -2.782, "bulk_modulus_gpa": 101.675, "shear_modulus_gpa": 61.946, "hse06_gap_between_levels_at_gamma_ev": 0.878, "failures": ["It gave no response to a field. Its ε∞ was very uneven or far too large, as a level in the gap can make it, and is left out."], "structure_from_the_learned_potential": {"cubic_cell_side_angstrom": 11.516, "positions_angstrom": {"N": [[8.226, 3.457, 2.535], [7.466, 8.578, 7.359], [10.811, 0.401, 5.248], [9.963, 7.546, 6.015], [8.988, 8.402, 3.107], [8.383, 3.477, 5.387], [7.794, 5.854, 6.843], [6.574, 2.719, 10.388], [6.241, 10.719, 5.907], [8.572, 0.954, 3.674], [6.579, 8.255, 4.601], [6.079, 3.793, 7.716], [8.308, 1.002, 6.383], [8.031, 5.887, 3.881], [5.818, 4.668, 5.108], [10.634, 2.874, 3.963], [5.119, 9.689, 8.607], [5.28, 0.102, 10.824], [6.687, 7.355, 1.846], [3.77, 11.325, 1.751], [4.668, 4.665, 10.094], [4.881, 9.014, 0.421], [8.506, 2.799, 8.401], [10.747, 2.642, 6.765], [5.801, 1.894, 1.43], [0.022, 9.336, 4.381], [8.826, 9.955, 5.292], [5.509, 6.789, 8.343], [6.987, 8.135, 10.354], [6.326, 0.912, 8.282], [10.799, 11.243, 2.528], [7.314, 5.326, 9.649], [6.351, 4.674, 0.836], [9.246, 7.293, 8.923], [5.471, 1.858, 5.819], [1.697, 0.137, 3.774]], "Si": [[1.331, 5.26, 4.999], [8.999, 5.055, 2.64], [2.831, 7.233, 4.986], [4.835, 8.376, 4.211], [5.175, 3.53, 6.257], [3.133, 3.253, 2.862], [6.607, 0.738, 6.569], [6.255, 8.371, 8.672], [9.215, 6.012, 0.527], [11.403, 2.045, 5.274], [6.621, 8.617, 0.564], [2.468, 4.182, 0.788], [4.459, 1.314, 2.425], [10.863, 7.582, 0.65], [2.336, 10.623, 2.511], [8.895, 2.65, 3.888], [6.274, 4.411, 10.675], [2.096, 1.751, 4.47], [8.685, 7.316, 7.232], [9.18, 0.249, 2.163], [2.021, 8.003, 7.192], [0.089, 11.041, 4.032], [11.25, 4.344, 3.171], [2.481, 5.882, 8.127], [2.024, 10.904, 10.389], [0.682, 6.848, 2.374], [4.572, 10.36, 5.414], [5.389, 1.785, 11.253], [9.672, 2.577, 9.703], [10.056, 9.848, 11.443], [5.116, 4.514, 3.489], [0.348, 10.833, 1.187], [1.045, 9.03, 9.145], [4.306, 1.055, 4.793], [0.148, 5.376, 8.574], [8.994, 2.572, 6.765], [4.154, 10.577, 0.198], [9.91, 8.752, 4.652], [7.548, 7.472, 3.371], [7.544, 5.006, 5.311], [9.765, 0.79, 11.288], [0.572, 1.204, 11.447], [2.155, 6.489, 0.652], [10.433, 8.293, 9.745], [10.478, 4.459, 10.859], [3.59, 3.295, 10.455], [6.835, 2.516, 8.71], [8.093, 6.772, 10.189], [6.545, 3.401, 2.026], [4.214, 7.386, 0.12], [0.006, 2.92, 8.305], [5.159, 11.397, 9.084], [1.484, 8.597, 3.625], [4.28, 6.264, 9.524], [7.263, 9.361, 5.812], [2.951, 0.297, 8.447], [3.67, 9.784, 7.487], [2.333, 2.57, 8.405], [5.536, 6.045, 1.633], [0.874, 6.926, 10.244], [11.512, 6.737, 6.508], [6.622, 5.43, 8.056], [8.543, 9.562, 1.725], [9.098, 0.125, 5.157], [2.865, 4.081, 6.638], [0.329, 3.418, 0.927]]}}, "structure_relaxed_by_dft": {"cubic_cell_side_angstrom": 11.516, "positions_angstrom": {"N": [[8.237, 3.451, 2.514], [7.44, 8.557, 7.338], [10.822, 0.39, 5.258], [9.968, 7.542, 6.012], [8.996, 8.413, 3.094], [8.403, 3.481, 5.376], [7.787, 5.846, 6.832], [6.598, 2.699, 10.39], [6.245, 10.713, 5.895], [8.598, 0.956, 3.693], [6.583, 8.261, 4.567], [6.089, 3.779, 7.706], [8.307, 1.006, 6.39], [8.016, 5.887, 3.865], [5.815, 4.649, 5.102], [10.655, 2.855, 3.942], [5.077, 9.683, 8.585], [5.275, 0.093, 10.813], [6.697, 7.362, 1.819], [3.761, 11.314, 1.75], [4.687, 4.631, 10.083], [4.881, 9.007, 0.39], [8.511, 2.796, 8.405], [10.756, 2.64, 6.754], [5.817, 1.874, 1.425], [0.041, 9.314, 4.393], [8.836, 9.949, 5.289], [5.499, 6.77, 8.349], [6.962, 8.132, 10.329], [6.296, 0.913, 8.269], [10.813, 11.211, 2.539], [7.317, 5.327, 9.643], [6.357, 4.665, 0.824], [9.239, 7.299, 8.918], [5.471, 1.852, 5.809], [1.713, 0.109, 3.807]], "Si": [[1.334, 5.232, 5.013], [8.994, 5.06, 2.637], [2.856, 7.208, 4.981], [4.822, 8.339, 4.234], [5.164, 3.518, 6.262], [3.141, 3.236, 2.842], [6.605, 0.73, 6.561], [6.228, 8.364, 8.657], [9.217, 6.093, 0.549], [11.414, 2.039, 5.263], [6.62, 8.625, 0.534], [2.488, 4.189, 0.78], [4.464, 1.301, 2.423], [10.835, 7.707, 0.683], [2.322, 10.605, 2.513], [8.919, 2.654, 3.874], [6.296, 4.393, 10.665], [2.104, 1.732, 4.452], [8.679, 7.307, 7.225], [9.201, 0.246, 2.197], [2.03, 8.003, 7.2], [0.097, 11.018, 4.048], [11.234, 4.384, 3.206], [2.491, 5.881, 8.095], [1.99, 10.828, 10.471], [0.626, 6.836, 2.385], [4.573, 10.346, 5.394], [5.403, 1.773, 11.248], [9.689, 2.615, 9.711], [10.034, 9.879, 11.443], [5.133, 4.496, 3.476], [0.388, 10.911, 1.167], [1.091, 8.942, 9.191], [4.331, 1.048, 4.77], [0.184, 5.417, 8.578], [9.001, 2.575, 6.766], [4.133, 10.57, 0.184], [9.919, 8.746, 4.641], [7.556, 7.475, 3.35], [7.546, 4.998, 5.3], [9.775, 0.894, 11.353], [0.588, 1.323, 11.514], [2.151, 6.502, 0.697], [10.401, 8.381, 9.679], [10.475, 4.509, 10.867], [3.599, 3.277, 10.46], [6.837, 2.508, 8.708], [8.083, 6.78, 10.191], [6.556, 3.391, 2.017], [4.195, 7.381, 0.124], [0.01, 2.977, 8.293], [5.123, 11.396, 9.072], [1.499, 8.569, 3.618], [4.272, 6.23, 9.529], [7.266, 9.355, 5.797], [2.885, 0.252, 8.499], [3.632, 9.801, 7.45], [2.337, 2.541, 8.435], [5.545, 6.044, 1.606], [0.775, 6.924, 10.344], [0.004, 6.731, 6.498], [6.616, 5.421, 8.05], [8.527, 9.583, 1.726], [9.109, 0.12, 5.174], [2.872, 4.043, 6.643], [0.332, 3.523, 0.974]]}}, "run_times": ["melt and quenches on learned NEPs in LAMMPS, and an anneal on PET-MAD-S 1.6, 6 runs (97 to 102 atoms): 2,183 to 4,368 s each on 4 vCPUs (AMD EPYC, Intel Xeon).", "r²SCAN+rVV10 relaxation in VASP, 6 runs (97 to 102 atoms): 259 to 634 s each on 16 vCPUs (AMD EPYC, Intel Xeon).", "r²SCAN response to a field in VASP, 4 runs (97 to 102 atoms): 1,248 to 2,437 s each on 16 vCPUs (AMD EPYC, Intel Xeon).", "r²SCAN response to a field in VASP (again, by damped steps, as the Born charges had missed their sum rule), 2 runs (97 to 98 atoms): 2,808 to 5,296 s each on 16 vCPUs (AMD EPYC, Intel Xeon).", "r²SCAN+rVV10 force constants in VASP, 4 runs (97 to 102 atoms): 536 to 776 s each on 16 vCPUs (AMD EPYC).", "r²SCAN+rVV10 elastic constants in VASP, 6 runs (97 to 102 atoms): 682 to 1,414 s each on 16 vCPUs (AMD EPYC, Intel Xeon).", "HSE06 levels in VASP, 4 runs (97 to 102 atoms): 80 to 152 s each on 16 vCPUs (AMD EPYC).", "r²SCAN optical spectrum in VASP, 4 runs (97 to 102 atoms): 374 to 688 s each on 16 vCPUs (AMD EPYC).", "r²SCAN response to a field in VASP (again, by damped steps, as the Born charges had missed their sum rule), with no result: 9,715 s on 16 vCPUs (AMD EPYC)."]}